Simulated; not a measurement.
{"formula": "BaCa2S3", "space_group": "P-3m1", "property": "Seebeck coefficient against doping and temperature", "of": {"carriers": "holes"}, "method": {"name": "Boltzmann equation at a constant relaxation time, on r²SCAN's bands with spin–orbit coupling and without rVV10", "program": "The DFT code and BoltzTraP2 26.3.1", "known_error": "In our only tests with gaps over 1 eV in r²SCAN, on three oxides and TiCoSb, whose gaps reach 2.2 eV, it fell short of all 14 measured coefficients, typically by a third. Our checks add no k-points between the lines that a note describes, so a value can occasionally be off by several times what they show, above all where many bands cross near an edge, as in a supercell."}, "notes": ["Each mass is that of one parabolic band with as many holes and the same conductivity or Seebeck coefficient.", "The values without an axis are for grains of all orientations side by side.", "While one sign of carrier conducts, the coefficient depends on how the relaxation time changes with energy, and not on its length. The second set of values has scattering in proportion to the density of states, which in doped crystals missed measurements by more, nearly always falling short, and sometimes had the wrong sign.", "Doping only moves the Fermi level in the static crystal's bands, which is crude at 10²¹ per cm³. Phonon drag and polarons are left out, and whether the crystal can be so doped or so heated isn't calculated.", "The remaining notes are on the crystal's structure and ground state.", "The gap in r²SCAN+rVV10 is typically 20 to 30% too narrow, by our tests."], "caution": "Some of these results are doubtful; see the notes after them.", "values": {"net_doping_per_cm3": [1e+18, 1e+19, 1e+20, 1e+21], "seebeck_coefficient_microvolt_per_K": {"300 K": [486, 296, 149, 63], "600 K": [633, 437, 254, 112], "900 K": [712, 514, 322, 155]}, "seebeck_coefficient_with_scattering_by_density_of_states_microvolt_per_K": {"300 K": [391, 201, 62, 20], "600 K": [516, 320, 145, 41], "900 K": [596, 399, 211, 67]}, "seebeck_coefficient_by_axis_microvolt_per_K": {"a": {"300 K": [499, 309, 155, 66], "600 K": [643, 446, 262, 118], "900 K": [720, 522, 328, 159]}, "c": {"300 K": [467, 277, 137, 57], "600 K": [616, 420, 240, 100], "900 K": [698, 500, 308, 146]}}, "conductivity_over_relaxation_time_1e18_per_ohm_m_s": {"300 K": [0.033, 0.32, 2.8, 23], "600 K": [0.027, 0.26, 2.5, 21], "900 K": [0.022, 0.22, 2.2, 19]}, "conductivity_over_relaxation_time_by_axis_1e18_per_ohm_m_s": {"a": {"300 K": [0.029, 0.29, 2.7, 23], "600 K": [0.026, 0.26, 2.5, 22], "900 K": [0.022, 0.22, 2.2, 19]}, "c": {"300 K": [0.041, 0.39, 3.1, 22], "600 K": [0.028, 0.28, 2.6, 20], "900 K": [0.022, 0.22, 2.1, 17]}}, "fermi_level_below_the_valence_band_top_eV": {"300 K": [-0.07, -0.01, 0.07, 0.23], "600 K": [-0.23, -0.11, 0.02, 0.21], "900 K": [-0.42, -0.24, -0.05, 0.17]}, "conductivity_mass_in_electron_masses": {"300 K": [0.86, 0.88, 1.0, 1.2], "600 K": [1.1, 1.1, 1.1, 1.3], "900 K": [1.3, 1.3, 1.3, 1.5]}, "seebeck_mass_in_electron_masses": {"300 K": [0.94, 0.99, 1.3, 2.2], "600 K": [1.5, 1.5, 1.6, 2.1], "900 K": [1.8, 1.8, 1.9, 2.1]}, "highest_power_factor_over_relaxation_time_1e10_W_per_m_K2_s": {"300 K": 9.6, "600 K": 27, "900 K": 45}, "doping_at_that_power_factor_per_cm3": {"300 K": 8e+20, "600 K": 8e+20, "900 K": 1e+21}, "seebeck_coefficient_at_that_power_factor_microvolt_per_K": {"300 K": 73, "600 K": 125, "900 K": 155}, "with_a_coefficient_of_at_least_100_microvolt_per_K": {"highest_power_factor_over_relaxation_time_1e10_W_per_m_K2_s": {"300 K": 8.3}, "doping_at_that_power_factor_per_cm3": {"300 K": 3e+20}, "seebeck_coefficient_at_that_power_factor_microvolt_per_K": {"300 K": 101}}, "gap_of_these_bands_eV": 2.41}, "structure": {"cell": {"a": 4.168, "c": 10.311}, "sites": [["Ba", "1a", 0, 0, 0], ["Ca", "2d", "1/3", "2/3", 0.3456], ["S", "1b", 0, 0, 0.5], ["S", "2d", "1/3", "2/3", 0.8081]], "relaxed_in": "r²SCAN+rVV10", "starting_structure": "a calculated one from the Open Quantum Materials Database"}, "ground_state": {"method": "r²SCAN+rVV10", "program": "dft", "energy_above_hull_meV_per_atom": 46, "magnetic_order": "none"}, "notes_on_the_results": {"notes": ["The bands have a gap of 2.41 eV, against a gap of 2.43 eV without spin–orbit coupling.", "Within 0.3 eV of their top, the valence bands have maxima at Γ (one valley), at Γ (one valley, 0.07 eV lower) and at Γ (one valley, 0.16 eV lower).", "The sums count the calculated bands' states within 1.2 eV of the band edges, with BoltzTraP2's limit on the Fermi function's argument (fd._FD_XMAX) set to 60. For the second set, our script finds the mean squared velocity at each energy in bins of 0.005 meV, on up to eight randomly shifted k-meshes.", "BoltzTraP2 interpolated the bands from 543 k-points that symmetry leaves distinct, and misses further points near the edges by about 1 meV. The crystal's lattice planes lie up to 10.3 Å apart, so each k-point near a band edge was put on a line of 12 across the zone, at right angles to those planes. As a check, the sums were repeated with lines of half as many, and with a Fourier series that is smoother from one line to the next, each time with other random shifts. That changes the given tables of Seebeck coefficients and conductivities by 4% or less, with a coefficient's size taken as at least 86 μV/K and at most 500.", "The highest power factor is sought among the dopings of 10¹⁷ to 10²¹ per cm³ that give the coefficient the carriers' own sign, and leave the Fermi level within 0.5 eV of the gap. At 900 K it is still rising at one of those limits. At 300 K its coefficient is under 100 μV/K in size, so the carriers' own conduction of heat would leave a poor thermoelectric."]}, "run_times": {"this_property": ["r²SCAN single point, 2 runs (6 atoms): 5 s (72 k-points) and 6 s (243 k-points) on 4 vCPUs (AMD EPYC).", "r²SCAN single point with band energies, 2 runs (6 atoms, 72 k-points): 6 s (bands at 11 k-points) and 8 s (bands at 58 k-points) on 4 vCPUs (AMD EPYC).", "r²SCAN+SOC single point with band energies, 3 runs (6 atoms, 72 k-points): from 7 s (bands at 31 k-points) to 25 s (bands at 118 k-points) on 16 vCPUs (Intel Xeon), summing to 45 s.", "r²SCAN+SOC single point with band energies, 2 runs (6 atoms, 72 k-points, bands at 169 k-points): 97 to 99 s each on 4 vCPUs (Intel Xeon).", "BoltzTraP2, band interpolation and Boltzmann transport, 3 runs (6 atoms, 9 bands): from 19 s (420 irreducible k-points) to 24 s (543 irreducible k-points) on 4 vCPUs (AMD EPYC), summing to 62 s.", "BoltzTraP2, band interpolation and search for valleys (6 atoms, 9 bands, 211 irreducible k-points): 3 s on 4 vCPUs (Intel Xeon).", "Together these used 31 vCPU-minutes."]}}